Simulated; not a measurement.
{"formula": "Fe2CoGa", "space_group": "F-43m", "property": "relaxed structure and ground state", "method": {"name": "MS2", "program": "VASP 6.6.1", "in_general": "The crystal is relaxed with density functional theory in VASP, a plane-wave PAW code, using MS2, a meta-GGA functional, with spin. DFT starts from a learned potential's guess (PET-MAD or PET-OMat) where that lies near the starting structure, and from the starting structure too where the guess goes far. A few collinear magnetic orders are tried wherever a moment survives, and the relaxation keeps the starting symmetry unless such an order lowers it. All this is at 0 K, for perfectly ordered crystals, without zero-point energy, spin–orbit coupling, a Hubbard U or long-range dispersion forces. VASP gives the energies, forces and stresses, and our own optimiser moves the atoms and the cell, with the stress corrected for the finite cutoff. In our tests, runs on one structure settled in states up to 0.17 eV per atom apart, and volumes were up to 8% too small.", "caveats": ["In our tests on magnetic metals, MS2's runs in VASP on one structure settled in states up to 0.17 eV per atom apart."]}, "structure": {"cell": {"a": 5.68}, "sites": [["Fe", "4a", 0, 0, 0], ["Fe", "4c", 0.25, 0.25, 0.25], ["Co", "4b", 0.5, 0.5, 0.5], ["Ga", "4d", 0.75, 0.75, 0.75]], "relaxed_in": "MS2", "starting_structure": "a calculated one from the Materials Project", "before_relaxation": {"space_group": "F-43m", "cell": {"a": 5.711}, "sites": [["Fe", "4a", 0, 0, 0], ["Fe", "4c", 0.25, 0.25, 0.25], ["Co", "4b", 0.5, 0.5, 0.5], ["Ga", "4d", 0.75, 0.75, 0.75]]}}, "values": {"volume_Å3_per_atom": 11.45, "density_g_per_cm3": 8.71, "formation_energy_eV_per_atom": -0.144, "band_gap_eV": 0.0, "magnetic_order": "antiferromagnetic", "net_spin_moment_μB_per_formula_unit": 0.0, "largest_atomic_spin_moment_μB": 2.52}, "notes_on_the_results": {"notes": ["Relaxed Fe₂CoGa: space group F-43m, 4 atoms in the primitive cell, 11.45 Å³ per atom, 8.71 g/cm³", "Neighbours: Fe1 has 4 Fe at 2.46 Å, 4 Ga at 2.46 Å and 6 Co at 2.84 Å. Fe2 has 4 Co at 2.46 Å, 4 Fe at 2.46 Å and 6 Ga at 2.84 Å. Co has 10 Fe (4 at 2.46 and 6 at 2.84 Å) and 4 Ga at 2.46 Å. Ga has 10 Fe (4 at 2.46 and 6 at 2.84 Å) and 4 Co at 2.46 Å.", "Formation energy: −0.144 eV per atom, from ferromagnetic bcc Fe (space group Im-3m), ferromagnetic fcc Co (space group Fm-3m, not its usual form) and α-Ga (space group Cmce).", "Magnetism: antiferromagnetic, with no net moment. Spins are opposed in 1/4 of the Co–Fe2 pairs at 2.46 Å and in 1/4 of the Fe1–Fe2 pairs at 2.46 Å. The moments within atomic spheres, whose radii are about 0.4 of each atom's shortest bond and so grow with it, are Fe1 ±1.63, Fe2 ±2.52, Co ±1.23 μB.", "This is the lowest state found from 17 collinear starts. On the structure relaxed from parallel spins, rougher runs with fewer k-points give the states these energies in meV per Fe or Co atom, by the share of pairs that are opposed: this order (1/4 of Fe1–Fe2 at 2.45 Å and half of Co–Fe1 at 2.83 Å), −2.3; parallel, 0; 1/4 of Fe1–Fe2 at 2.45 Å and 1/3 of Co–Fe1 at 2.83 Å, +14.9; all of Fe1–Fe2 at 2.45 Å (1.3 μB on Fe and 0.1 μB on Co), +177. With each relaxed and with the full k-points, this state lies 5.1 meV per Fe or Co atom below parallel spins. The list leaves out further states, from +37 up.", "This order strains the crystal by up to 0.5% and shifts atoms by up to 0.02 Å, which is averaged out in the structure above.", "Band gap (MS2): none, so it is a metal. The density of states at the Fermi level, averaged over about 0.1 eV, is 0.59 per eV per atom."]}, "run_times": {"this_calculation": ["The learned potential PET-OMat, first guess at the structure, which DFT may not use (4 atoms): 11 s on 4 vCPUs (AMD EPYC).", "VASP, MS2 single point, 19 runs (light settings): from 1.9 min (4 atoms, 5×5×5 k-mesh, spin-polarised) to 64 min (8 atoms, 256 k-points, spin-polarised) on 4 vCPUs (AMD EPYC), summing to 4.8 h.", "VASP, MS2 single point, 3 runs (spin-polarised): from 17 min (16 atoms, 128 k-points, light settings) to 22 min (8 atoms, 1,728 k-points) on 16 vCPUs, summing to 56 min.", "VASP, MS2 single point (16 atoms, 864 k-points, spin-polarised): 60 min on 32 vCPUs (AMD EPYC).", "The learned potential PET-OMat, finite-difference Hessian to precondition DFT's relaxation, 7 runs: from 7 s (8 atoms) to 10 s (16 atoms) on 4 vCPUs, summing to 61 s.", "VASP, MS2 relaxation, 5 runs (spin-polarised): from 5.0 min (4 atoms, 432 k-points, 3 steps) to 81 min (16 atoms, 108 k-points, 6 steps) on 16 vCPUs, summing to 2.2 h.", "VASP, MS2 relaxation (8 atoms, 1,728 k-points, spin-polarised, 3 steps): 37 min on 32 vCPUs (AMD EPYC).", "VASP, MS2 relaxation, unfinished (8 atoms, 216 k-points, spin-polarised): 6.0 h on 16 vCPUs (AMD EPYC).", "VASP, MS2 single point with band energies (8 atoms, 1,728 k-points, bands at 150 k-points, spin-polarised): 15 min on 32 vCPUs (AMD EPYC).", "Together these used 224 vCPU-hours."]}}